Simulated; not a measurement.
{"property": "segregation of a dopant, solute or vacancy to a planar fault", "host": "Au", "host_structure": "fcc", "fault": "coherent twin boundary on (1 1 1)", "guest": "Mn on a site of Au", "series": ["Guests on sites of Au at the coherent twin boundary on (1 1 1) in fcc Au"], "definition": "A segregation energy is that of the cell with the guest at a site, less that with it at the reference, 7.2 Å from the fault's middle. A negative one means that the fault binds the guest.", "method": "r²SCAN in our DFT code, with plane waves and PAW, in a fixed periodic cell of 168 sites, in which the faults lie 17 Å apart and the guest 10.1 Å from its images. The learned potential PET-MAD, which knows no charge, relaxed 12 starts, with the guest or its neighbours pushed off each site. r²SCAN relaxed every atom, from each ideal site, keeping each start's symmetry. The plane waves faded out smoothly about a cutoff of 480 eV, with Gaussian smearing of 0.2 eV, and energies are taken to zero width. It was relaxed on 4×4×1 k-points, and its energy is on 6×6×2. Our DFT code's search for lower electronic states ran on each final structure, on the coarser mesh, and included magnetic ones. PBEsol and RPBE repeated the main sites as single points on r²SCAN's structures, at 360 and 360 eV. The structures were scaled by 0.990 for PBEsol and 1.018 for RPBE, which brings the pure host to that functional's own volume. There is no spin–orbit coupling, and no vibration or temperature. Neighbours are listed out to 3.56 Å, or to 1.22 times the nearest one's distance if that is more.", "known_errors": "No segregation energy has been checked directly. The changes that they imply in an intrinsic fault's energy missed their check against four measured alloys of Cu and Ag, with 5 to 10% of solute: all fell, as measured, but the median error was 75% (8 mJ/m²), and the three of Cu fell too far. Wider or longer cells, or denser k-meshes, moved the energies of ten substitutional solutes in nonmagnetic elemental metals by 0.005 eV (5%) on average, and at most by 0.02. Larger cells weren't tried in compounds. A search with three times the starts and no symmetry changed one of 13 cases drawn at random, none of them an interstitial, by over 0.01 eV. That was Ni in TiN, by 0.06, which can leave its site in several directions. A metal's expansion is an estimate, corrected by the finer mesh's stress and a guessed stiffness, and can differ by 0.05 Å from its relaxed structure's.", "segregation_energy_on_the_site_nearest_the_fault's_middle_eV": {"r2SCAN": 0.014, "PBEsol": 0.026, "RPBE": 0.015}, "agreement": "The methods agree on the sign. They span 0.012, or 65% of their mean size.", "lowest_site_near_the_fault": {"height_ang": -2.39, "segregation_energy_eV": {"r2SCAN": -0.001, "PBEsol": 0.003, "RPBE": 0.0}}, "sites": [{"height_ang": 0.0, "segregation_energy_eV": {"r2SCAN": 0.014, "PBEsol": 0.026, "RPBE": 0.015}, "r2SCAN": {"without_the_guest": {"stacking": "hexagonal", "neighbours_ang": "6 Au at 2.916, 6 Au at 2.927", "bader_charge_e": 0.0}, "neighbours_ang": "6 Au at 2.881, 6 Au at 2.888", "move_off_the_site_ang": 0.0, "bader_charge_e": 1.11, "moment_muB": 4.35, "segregation_on_the_coarser_mesh_eV": 0.007}}, {"height_ang": -2.39, "segregation_energy_eV": {"r2SCAN": -0.001, "PBEsol": 0.003, "RPBE": 0.0}, "r2SCAN": {"without_the_guest": {"stacking": "cubic", "neighbours_ang": "9 Au at 2.916, 3 Au at 2.927", "bader_charge_e": 0.0}, "neighbours_ang": "12 Au at 2.884", "move_off_the_site_ang": 0.01, "bader_charge_e": 1.11, "moment_muB": 4.34, "segregation_on_the_coarser_mesh_eV": -0.004}}, {"height_ang": -4.78, "segregation_energy_eV": {"r2SCAN": -0.004}, "r2SCAN": {"without_the_guest": {"stacking": "cubic", "neighbours_ang": "12 Au at 2.917", "bader_charge_e": 0.0}, "neighbours_ang": "12 Au at 2.881", "move_off_the_site_ang": 0.0, "bader_charge_e": 1.11, "moment_muB": 4.33, "segregation_on_the_coarser_mesh_eV": -0.005}}, {"height_ang": -7.16, "role": "the reference", "stands_at_eV": 0.0, "r2SCAN": {"without_the_guest": {"stacking": "cubic", "neighbours_ang": "12 Au at 2.917", "bader_charge_e": 0.0}, "neighbours_ang": "12 Au at 2.882", "move_off_the_site_ang": 0.0, "bader_charge_e": 1.11, "moment_muB": 4.33}}], "change_in_the_fault's_energy_for_each_percent_of_those_sites_mJ_per_m2": {"about": "It's an estimate for dilute guests spread at random, with no segregation. One part sums the energies on the 3 atomic planes of Au nearest the fault, and is uncertain by about 0.3, from the reference alone. The other is from the clean fault's energies in our DFT code under biaxial strains of ±2%, as each per cent changes the lattice by −0.034%, taken as alike along all axes.", "r2SCAN": 0.0, "its_parts": {"from_the_sites": 0.2, "from_the_lattice": -0.3}}, "relaxation_volume_at_the_reference_from_the_cell's_pressure_r2SCAN_ang3": -1.8, "clean_fault_r2SCAN": {"energy_mJ_per_m2": 15.0, "expansion_along_the_normal_ang": 0.02, "volume_for_each_site_ang3": 17.57}, "perfect_crystal_r2SCAN": {"space_group": "Fm-3m (225)", "unstrained_cell_to_which_the_indices_refer": {"a_ang": 4.124, "b_ang": 4.124, "c_ang": 4.124, "alpha": 90.0, "beta": 90.0, "gamma": 90.0}, "bulk_modulus_at_fixed_shape_and_sites_GPa": 154}, "structures_r2SCAN": {"about": "The atoms are those nearest the guest, in Å from it, with z along the fault's normal.", "cell_ang": [[8.749, -5.051, 0.0], [0.0, 10.103, 0.0], [0.0, 0.0, 33.4]], "at_a_height_of_0.0_ang": ["Mn 0.000 0.000 0.000", "Au 1.437 2.497 0.000", "Au 2.881 -0.004 0.000", "Au -1.444 -2.493 0.000", "Au 1.444 -2.493 0.000", "Au -2.881 -0.004 0.000", "Au -1.437 2.497 0.000", "Au 1.442 0.832 -2.360", "Au 1.442 0.832 2.360", "Au 0.000 -1.665 -2.360", "Au 0.000 -1.665 2.360", "Au -1.442 0.832 -2.360", "Au -1.442 0.832 2.360", "Au -2.920 -1.686 -2.393", "Au -2.920 -1.686 2.393", "Au 2.920 -1.686 -2.393", "Au 2.920 -1.686 2.393", "Au 0.000 3.372 -2.393", "Au 0.000 3.372 2.393", "Au 4.370 2.523 0.000", "Au 0.000 -5.046 0.000", "Au -4.370 2.523 0.000", "Au 2.916 3.366 -2.390", "Au 2.916 3.366 2.390", "Au 4.373 0.842 -2.390", "Au 4.373 0.842 2.390", "Au -1.456 -0.841 -4.766", "Au -1.456 -0.841 4.766", "Au -1.457 -4.208 -2.390", "Au -1.457 -4.208 2.390"], "at_the_reference": ["Mn 0.000 0.000 0.000", "Au 1.441 2.495 0.000", "Au 2.881 0.000 0.000", "Au -1.441 -2.495 0.000", "Au 1.441 -2.495 0.000", "Au -2.881 0.000 0.000", "Au -1.441 2.495 0.000", "Au 1.442 0.832 -2.353", "Au -1.442 -0.832 2.352", "Au 1.442 -0.832 2.352", "Au 0.000 -1.665 -2.353", "Au 0.000 1.665 2.352", "Au -1.442 0.832 -2.353", "Au 2.921 1.687 2.385", "Au -2.921 -1.687 -2.385", "Au 0.000 -3.373 2.385", "Au 2.921 -1.687 -2.385", "Au -2.921 1.687 2.385", "Au 0.000 3.373 -2.385", "Au 1.456 0.840 4.757", "Au 0.000 -1.681 4.757", "Au -1.456 0.840 4.757", "Au -4.371 -0.841 2.376", "Au 2.914 3.365 -2.377", "Au -2.914 -3.365 2.376", "Au 4.371 0.841 -2.377", "Au -1.456 -0.840 -4.758", "Au -1.457 -4.206 -2.377", "Au 1.456 -0.840 -4.758", "Au 2.914 -3.365 2.376"]}, "notes_on_the_results": {"doubts": ["r²SCAN in VASP gave no result, as its run crashed, or ran out of time or memory."]}, "run_times": ["r²SCAN relaxation of the perfect crystal, in our DFT code (1 atoms): 12 s on 8 vCPUs (AMD EPYC).", "r²SCAN relaxation of a fault, with single points of it and of the perfect crystal, in our DFT code, in which at least one calculation stopped for want of memory (14 atoms): 429 s on 16 vCPUs (AMD EPYC).", "a search of a guest's sites and forms on the learned potential PET-MAD (168 atoms): 49 s on 16 vCPUs (AMD EPYC).", "r²SCAN runs of the wide cell without a guest, in our DFT code, 2 runs (168 atoms): 65 to 431 s each on 16 vCPUs (AMD EPYC, Intel Xeon).", "r²SCAN relaxation and single point of a guest at one site, in our DFT code, 3 runs (168 atoms): 916 to 1,282 s each on 32 vCPUs (AMD EPYC, AMD EPYC 9755).", "r²SCAN relaxation and single point of a guest at one site, in our DFT code (168 atoms): 1,615 s on 16 vCPUs (Intel Xeon 6975P-C).", "PBEsol search for the perfect crystal's volume, in our DFT code (1 atoms): 5 s on 8 vCPUs (AMD EPYC).", "PBEsol single points on r²SCAN's structures, in our DFT code, 3 runs (168 atoms): 758 to 1,978 s each on 16 vCPUs (AMD EPYC 9755, Intel Xeon 6975P-C, Intel Xeon Platinum 8259CL).", "RPBE search for the perfect crystal's volume, in our DFT code (1 atoms): 5 s on 8 vCPUs (AMD EPYC).", "RPBE single points on r²SCAN's structures, in our DFT code, 3 runs (168 atoms): 965 to 1,134 s each on 16 vCPUs (AMD EPYC 9755)."]}